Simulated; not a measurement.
{"formula": "CrRu6Ir2", "space_group": "C2/m", "property": "Mössbauer parameters", "of": {"nucleus": "99Ru"}, "method": {"name": "r²SCAN", "program": "dft", "known_error": "In our tests its isomer shifts missed 11 measured ones by 0.06 mm/s on average, of a range of 1.9."}, "notes": ["The parameters are for atoms at rest. Velocities are for the γ ray of 89.4 keV. The coupling is eQVzz, for the excited level's tabulated quadrupole moment Q of +231 mb (Stone, IAEA, INDC(NDS)-0833, 2021). A site's number counts its element's sites in the structure's order.", "The hyperfine field rests on the calculated magnetic order, leaves out its orbital and dipolar parts, which can be as large, and isn't given as a value. In our tests on two oxides, with parallel spins, it was 0.9 and 2.9 times the measured one.", "The isomer shift is against Ru metal, from the density at the nucleus by a straight line that is fitted to the measured shifts of 11 sites. Four of those are complex ions, which we calculated in salts of our own choice. We haven't compared this nucleus's calculated couplings with measured ones.", "Spin–orbit coupling is left out, which can move the gradients at and beside Ir. In our tests it moved some heavy elements' by next to nothing, and Bi's in Bi₂Se₃ by over half.", "The gradients are those of the magnetic state, whose order, uneven filling of the orbitals or slight distortion can give a site a gradient or an asymmetry that the structure's symmetry forbids.", "Where the asymmetry is near 1, the signs and Vzz's axis say little.", "The remaining notes are on the crystal's structure and ground state.", "r²SCAN puts the magnetic metals Cr, Fe and Co too low in energy beside many of their compounds, so one that has been made can seem unstable, most of all where that element is among its competing phases.", "r²SCAN can give a metal moments that are too large, or that the real one lacks, and can choose the wrong order."], "structure": {"cell": {"a": 14.081, "b": 2.702, "c": 6.632, "beta": 103.51}, "sites": [["Cr", "2a", 0, 0, 0], ["Ru", "4i", 0.0739, 0, 0.6669], ["Ru", "4i", 0.2598, 0, 0.3355], ["Ru", "4i", 0.3293, 0, -0.0014], ["Ir", "4i", 0.4083, 0, 0.6672]], "relaxed_in": "r²SCAN", "starting_structure": "a calculated one from the Alexandria database"}, "values": {"sites": {"Ru1": {"isomer_shift_mm_per_s": -0.04, "quadrupole_coupling_mm_per_s": 0.08, "Vzz_1e21_V_per_m2": 0.97, "asymmetry": 0.83, "Vzz_axis": "towards a neighbouring Ru", "contact_hyperfine_field_T": null}, "Ru2": {"isomer_shift_mm_per_s": -0.01, "quadrupole_coupling_mm_per_s": -0.08, "Vzz_1e21_V_per_m2": -1.02, "asymmetry": 0.91, "Vzz_axis": "along c", "contact_hyperfine_field_T": null}, "Ru3": {"isomer_shift_mm_per_s": 0.03, "quadrupole_coupling_mm_per_s": -0.07, "Vzz_1e21_V_per_m2": -0.96, "asymmetry": 0.73, "Vzz_axis": "at 82° to its shortest bond (to Ru)", "contact_hyperfine_field_T": null}}, "mean_isomer_shift_mm_per_s": 0.0}, "ground_state": {"method": "r²SCAN", "program": "dft", "energy_above_hull_meV_per_atom": 62, "magnetic_order": "antiferromagnetic"}, "notes_on_the_results": {"notes": ["At Ru1, a coarser mesh of k-points changes the quadrupole coupling by 0.01 mm/s.", "At Ru1 the calculation gives a contact hyperfine field of size 0.6 T.", "At Ru2, a coarser mesh of k-points changes the quadrupole coupling by 0.01 mm/s.", "At Ru2 the calculation gives a contact hyperfine field of size 1.1 T.", "At Ru3, a coarser mesh of k-points changes the quadrupole coupling by 0.01 mm/s.", "At Ru3 the calculation gives a contact hyperfine field of size 0.2 T.", "By Löwdin's projections, Ru1's d orbitals hold 7.21 electrons, and dxy + dx²−y² − (dxz + dyz)/2 − dz² is +0.02, with z along the axis of Vzz; Ru2's d orbitals hold 7.20 electrons, and dxy + dx²−y² − (dxz + dyz)/2 − dz² is +0.01, with z along the axis of Vzz; Ru3's d orbitals hold 7.19 electrons, and dxy + dx²−y² − (dxz + dyz)/2 − dz² is +0.05, with z along the axis of Vzz. These counts move charge from anions to cations, so they compare only between sites with like neighbours, and to about 0.03 electron. A positive imbalance makes Vzz more positive, but uneven p orbitals, which aren't counted, often outweigh it."]}, "run_times": {"this_property": ["r²SCAN single point with electric field gradients, 2 runs (18 atoms, spin-polarised): 2.0 min (378 k-points) and 6.1 min (832 k-points) on 16 vCPUs (Intel Xeon).", "r²SCAN single point (18 atoms, 378 k-points, spin-polarised): 83 s on 16 vCPUs (AMD EPYC).", "Together these used 2.5 vCPU-hours."]}}